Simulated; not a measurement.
{"material": "amorphous Hf₀.₉Al₀.₁O₁.₁₉N₀.₅₁ on GaP", "family": "amorphous insulators on silicon, germanium and other cubic channels", "design": {"channel": "GaP", "host": "Hf", "guest": "Al", "share": 0.1, "nitrogen": 0.3}, "what": "one periodic stack of amorphous Hf₀.₉Al₀.₁O₁.₁₉N₀.₅₁ and GaP(001), with two interfaces", "formula": "Al5Ga48Hf42N27O63P40", "method": "A stack is periodic, with two abrupt interfaces on GaP(001), and has no native oxide, interlayer, hydrogen or fixed charge. Both of the channel's faces end in Ga. The insulator has just enough extra anions to take the electrons of the faces' cut bonds. The insulator was melted and quenched between the faces by the learned potential PET-MAD, with every mass set to 25 u, under restraints that keep the channel whole, its back bonds free of anions, the anions apart and the film unpolarised. Then r²SCAN relaxed it for up to about eight steps at one k-point, with the channel's inner planes held, and lined up the two sides by the potentials at their atoms. The insulator's edges are medians over 6 cells of the glass alone, which PET-MAD quenched and r²SCAN relaxed. They are from PBE0 with 1/ε∞ of exact exchange, in one snapshot of PET-MAD's zero-point and 300 K vibrations. The channel's edges are HSE06's at r²SCAN's lattice, with the valence edge raised as spin–orbit coupling raises r²SCAN's. The code is our DFT code, but for the channel's lattice and spin–orbit shift and the glass's ε∞, which are VASP's.", "check_against_measurements": {"summary": "This method failed its check, against internal photoemission from one group on 12 channels and photoemission from seven groups on silicon. Between channels, a change in the insulator's conduction edge over the channel's valence edge was 0.68 eV off (root mean square), where 0.5 was allowed and predicting no change gives 0.70. A change of insulator was 0.69 eV off for electrons, against 0.64, and 0.87 for holes, against 0.92. Without silica, both were about twice as far off as predicting no change. Against internal photoemission, the conduction edges of insulators other than silica lay 0.5 eV too low on silicon, on average, and 0.5 eV too high on germanium. Barriers for holes were 0.7 eV too high on average, and Al₂O₃'s and HfO₂'s on silicon 0.9 to 2.3 eV too high. Nine of the alloy channels weren't compared, SiGe among them. The channel's gap, which the barrier for electrons subtracts, is unchecked, as are the density, the permittivity and the bonds.", "properties": {}}, "caveats": ["The potential feels no long-range field, and it sets where the ions near the interface end up, and so the interface's dipole. Melting eight pairs again in r²SCAN moved their mean barriers by up to 0.7 eV, and the standard errors leave that out.", "A stack has a gap if r²SCAN gives it over 0.3 eV at its one k-point. The others are averaged in, and the mean is unsound if they are the majority.", "By our own rule, a cell is partly crystallised if its cations' strongest Bragg peak is over half a perfect crystal's. Glassy ones have 0.15 to 0.4 of it, and some lie between.", "The hybrid's gaps of these glasses can miss those of real films by about 2 eV either way. Silica's is 9.9 eV against a measured 8.9 (Afanas'ev and Stesmans, 2000)."], "this_stack": {"electron_barrier_ev": 1.095, "hole_barrier_ev": 1.049, "r2scan_gap_at_one_k_point_ev": 1.812}, "mean_of_all_stacks": {"electron_barrier_ev": 0.729, "hole_barrier_ev": 1.415, "percent_with_a_gap": 100.0}, "partly_crystallised": false, "strongest_bragg_peak_of_the_cations": 0.25, "mean_atom_of_the_channel_faces": {"bonds_to_insulator_anions": 1.812, "bonds_to_insulator_cations": 0.125, "bonds_along_the_face": 0.0, "share_with_under_four_bonds": 0.188}, "largest_force_left_ev_angstrom": 0.073, "quench_ps": 13.8, "structure_from_learned_potential": {"lattice_angstrom": [[10.9, 0.0, 0.0], [0.0, 10.9, 0.0], [0.0, 0.0, 31.618]], "sites_fractional": [["Ga", 0.9904, 0.9895, 0.433], ["Ga", 0.2887, 0.2653, 0.4343], ["Ga", 0.9924, 0.4863, 0.423], ["Ga", 0.2535, 0.7621, 0.4384], ["Ga", 0.4867, 0.9671, 0.4303], ["Ga", 0.791, 0.291, 0.4358], ["Ga", 0.4802, 0.4701, 0.4228], ["Ga", 0.758, 0.773, 0.4295], ["P", 0.1411, 0.3722, 0.3899], ["P", 0.3843, 0.1234, 0.3897], ["P", 0.1236, 0.872, 0.3902], ["P", 0.3718, 0.6258, 0.3904], ["P", 0.6406, 0.3778, 0.388], ["P", 0.8807, 0.135, 0.3915], ["P", 0.6275, 0.877, 0.3843], ["P", 0.8782, 0.6347, 0.389], ["Ga", 0.005, 0.2501, 0.3457], ["Ga", 0.2483, 0.9993, 0.3469], ["Ga", 0.0045, 0.7555, 0.3445], ["Ga", 0.2544, 0.5026, 0.3446], ["Ga", 0.5054, 0.2506, 0.3451], ["Ga", 0.7555, 0.0088, 0.3455], ["Ga", 0.4984, 0.7468, 0.345], ["Ga", 0.7533, 0.5064, 0.344], ["P", 0.125, 0.125, 0.3016], ["P", 0.375, 0.375, 0.3016], ["P", 0.125, 0.625, 0.3016], ["P", 0.375, 0.875, 0.3016], ["P", 0.625, 0.125, 0.3016], ["P", 0.875, 0.375, 0.3016], ["P", 0.625, 0.625, 0.3016], ["P", 0.875, 0.875, 0.3016], ["Ga", 0.0, 0.0, 0.2586], ["Ga", 0.25, 0.25, 0.2586], ["Ga", 0.0, 0.5, 0.2586], ["Ga", 0.25, 0.75, 0.2586], ["Ga", 0.5, 0.0, 0.2586], ["Ga", 0.75, 0.25, 0.2586], ["Ga", 0.5, 0.5, 0.2586], ["Ga", 0.75, 0.75, 0.2586], ["P", 0.125, 0.375, 0.2155], ["P", 0.375, 0.125, 0.2155], ["P", 0.125, 0.875, 0.2155], ["P", 0.375, 0.625, 0.2155], ["P", 0.625, 0.375, 0.2155], ["P", 0.875, 0.125, 0.2155], ["P", 0.625, 0.875, 0.2155], ["P", 0.875, 0.625, 0.2155], ["Ga", 0.0, 0.25, 0.1724], ["Ga", 0.25, 0.0, 0.1724], ["Ga", 0.0, 0.75, 0.1724], ["Ga", 0.25, 0.5, 0.1724], ["Ga", 0.5, 0.25, 0.1724], ["Ga", 0.75, 0.0, 0.1724], ["Ga", 0.5, 0.75, 0.1724], ["Ga", 0.75, 0.5, 0.1724], ["P", 0.125, 0.125, 0.1293], ["P", 0.375, 0.375, 0.1293], ["P", 0.125, 0.625, 0.1293], ["P", 0.375, 0.875, 0.1293], ["P", 0.625, 0.125, 0.1293], ["P", 0.875, 0.375, 0.1293], ["P", 0.625, 0.625, 0.1293], ["P", 0.875, 0.875, 0.1293], ["Ga", 0.0012, 0.9986, 0.0882], ["Ga", 0.2491, 0.2528, 0.0873], ["Ga", 0.9937, 0.5079, 0.0842], ["Ga", 0.2549, 0.7411, 0.0837], ["Ga", 0.495, 0.0028, 0.0868], ["Ga", 0.7475, 0.2542, 0.0881], ["Ga", 0.4992, 0.5034, 0.0828], ["Ga", 0.749, 0.7481, 0.0852], ["P", 0.1235, 0.3773, 0.045], ["P", 0.3701, 0.1291, 0.043], ["P", 0.1197, 0.87, 0.0442], ["P", 0.3807, 0.6245, 0.0319], ["P", 0.6326, 0.3774, 0.0413], ["P", 0.8674, 0.1202, 0.0491], ["P", 0.6193, 0.875, 0.0458], ["P", 0.8673, 0.6355, 0.0352], ["Ga", 0.9853, 0.2447, 0.0092], ["Ga", 0.254, 0.9864, 0.0048], ["Ga", 0.9807, 0.7963, 0.9934], ["Ga", 0.2481, 0.4835, 0.9956], ["Ga", 0.5235, 0.2286, 0.0037], ["Ga", 0.746, 0.999, 0.0048], ["Ga", 0.5091, 0.7836, 0.9906], ["Ga", 0.7647, 0.4758, 0.9914], ["N", 0.8276, 0.2032, 0.7999], ["N", 0.5821, 0.208, 0.7624], ["Hf", 0.1094, 0.0955, 0.9091], ["N", 0.8051, 0.7963, 0.887], ["Hf", 0.7353, 0.0526, 0.6773], ["Al", 0.0592, 0.8635, 0.7457], ["O", 0.7005, 0.2317, 0.4802], ["O", 0.6182, 0.8904, 0.8064], ["N", 0.5506, 0.0165, 0.4911], ["O", 0.4801, 0.2881, 0.5465], ["Hf", 0.3149, 0.3756, 0.5268], ["Hf", 0.9411, 0.8396, 0.8408], ["Hf", 0.2733, 0.4776, 0.6887], ["O", 0.9984, 0.9414, 0.7026], ["O", 0.5933, 0.6612, 0.8554], ["Hf", 0.0288, 0.3633, 0.9319], ["O", 0.9125, 0.4926, 0.6372], ["Hf", 0.3208, 0.8855, 0.9198], ["Hf", 0.9018, 0.5726, 0.7703], ["Hf", 0.0384, 0.6216, 0.6143], ["N", 0.701, 0.0343, 0.8911], ["Hf", 0.4363, 0.2497, 0.8117], ["O", 0.2403, 0.545, 0.8492], ["Hf", 0.5512, 0.0264, 0.7639], ["Hf", 0.0294, 0.0573, 0.6542], ["Hf", 0.624, 0.8571, 0.8726], ["O", 0.6461, 0.1183, 0.9783], ["Hf", 0.8677, 0.1695, 0.5759], ["N", 0.1998, 0.5867, 0.6438], ["O", 0.2987, 0.9739, 0.5332], ["O", 0.9432, 0.7681, 0.6246], ["N", 0.3797, 0.8602, 0.4549], ["Hf", 0.3484, 0.6477, 0.6123], ["Hf", 0.9167, 0.0942, 0.7583], ["O", 0.3893, 0.9027, 0.9795], ["O", 0.0779, 0.0325, 0.479], ["O", 0.6192, 0.3935, 0.6223], ["O", 0.1756, 0.9636, 0.9523], ["Hf", 0.5041, 0.2839, 0.7079], ["O", 0.27, 0.1764, 0.9129], ["N", 0.8459, 0.8937, 0.9701], ["O", 0.7297, 0.5346, 0.9345], ["O", 0.0078, 0.2273, 0.5338], ["Hf", 0.6116, 0.6089, 0.6922], ["N", 0.422, 0.3599, 0.4628], ["O", 0.2304, 0.2721, 0.5694], ["Hf", 0.9483, 0.3509, 0.6797], ["Hf", 0.1165, 0.3925, 0.8389], ["Al", 0.1744, 0.6127, 0.5285], ["O", 0.667, 0.5774, 0.5496], ["O", 0.9701, 0.2308, 0.6285], ["O", 0.8546, 0.411, 0.7331], ["O", 0.3712, 0.3235, 0.6587], ["Hf", 0.5487, 0.2268, 0.6066], ["Hf", 0.7707, 0.8268, 0.6165], ["N", 0.5951, 0.7842, 0.9381], ["Hf", 0.401, 0.6457, 0.8653], ["O", 0.0199, 0.4943, 0.8838], ["Hf", 0.5328, 0.2086, 0.4928], ["N", 0.192, 0.1123, 0.6798], ["N", 0.4044, 0.0887, 0.6118], ["O", 0.1546, 0.4458, 0.5044], ["Al", 0.4238, 0.8978, 0.5077], ["N", 0.0591, 0.4861, 0.7895], ["O", 0.0878, 0.1545, 0.7646], ["O", 0.2857, 0.3162, 0.8381], ["O", 0.6849, 0.157, 0.5773], ["O", 0.7028, 0.6512, 0.6355], ["Hf", 0.2481, 0.9036, 0.5878], ["N", 0.3604, 0.8261, 0.6313], ["O", 0.3476, 0.2706, 0.7449], ["O", 0.4709, 0.7754, 0.5408], ["N", 0.0244, 0.2569, 0.8745], ["O", 0.5767, 0.387, 0.8179], ["O", 0.9611, 0.9316, 0.785], ["O", 0.3176, 0.5448, 0.5544], ["N", 0.2946, 0.7081, 0.9143], ["O", 0.8527, 0.0146, 0.6255], ["Hf", 0.2491, 0.106, 0.7414], ["N", 0.0373, 0.1885, 0.9577], ["O", 0.7832, 0.4865, 0.8138], ["Hf", 0.6531, 0.4868, 0.8669], ["O", 0.4444, 0.5728, 0.6613], ["O", 0.678, 0.7638, 0.4816], ["O", 0.5643, 0.7453, 0.7287], ["N", 0.0915, 0.7422, 0.8436], ["N", 0.642, 0.9048, 0.6527], ["O", 0.3426, 0.7297, 0.8102], ["N", 0.5938, 0.1659, 0.668], ["Al", 0.8367, 0.9537, 0.9148], ["O", 0.0208, 0.5658, 0.5537], ["Hf", 0.7422, 0.4943, 0.5971], ["N", 0.1242, 0.0411, 0.5956], ["Hf", 0.7668, 0.7186, 0.9421], ["O", 0.8605, 0.0336, 0.5346], ["O", 0.8353, 0.7286, 0.8009], ["O", 0.0075, 0.7023, 0.9451], ["Hf", 0.7344, 0.9483, 0.5043], ["N", 0.2079, 0.4385, 0.9411], ["O", 0.4881, 0.2104, 0.8711], ["Hf", 0.2999, 0.9111, 0.8195], ["O", 0.0468, 0.7048, 0.7505], ["O", 0.2173, 0.9643, 0.8711], ["N", 0.9531, 0.008, 0.8775], ["O", 0.89, 0.169, 0.6989], ["O", 0.1821, 0.733, 0.5731], ["O", 0.8469, 0.9077, 0.4539], ["N", 0.487, 0.2947, 0.9519], ["Hf", 0.9763, 0.4018, 0.5205], ["Hf", 0.3569, 0.3308, 0.9098], ["Hf", 0.1831, 0.63, 0.7896], ["Hf", 0.8582, 0.1743, 0.8618], ["Hf", 0.6129, 0.1897, 0.9163], ["O", 0.1166, 0.3799, 0.6903], ["O", 0.4362, 0.8691, 0.8681], ["O", 0.1711, 0.6839, 0.4799], ["Hf", 0.7167, 0.8034, 0.7584], ["O", 0.2839, 0.562, 0.7419], ["O", 0.7794, 0.6498, 0.7245], ["O", 0.838, 0.364, 0.5637], ["O", 0.2709, 0.2073, 0.4904], ["O", 0.205, 0.9188, 0.7622], ["Hf", 0.1528, 0.1085, 0.5268], ["N", 0.9, 0.4037, 0.4624], ["O", 0.6007, 0.4365, 0.721], ["O", 0.4291, 0.0137, 0.7161], ["O", 0.7144, 0.8348, 0.5565], ["N", 0.736, 0.9818, 0.7371], ["O", 0.9002, 0.383, 0.9787], ["O", 0.7357, 0.3033, 0.8893], ["Al", 0.6176, 0.717, 0.5313], ["Hf", 0.2615, 0.1927, 0.6269], ["Hf", 0.7181, 0.3442, 0.7759], ["O", 0.472, 0.48, 0.8853], ["Hf", 0.4657, 0.9626, 0.656], ["Hf", 0.1209, 0.6449, 0.8982], ["N", 0.3892, 0.0645, 0.7984]]}, "structure_after_r2scan": {"lattice_angstrom": [[10.9, 0.0, 0.0], [0.0, 10.9, 0.0], [0.0, 0.0, 31.618]], "sites_fractional": [["Ga", 0.9852, 0.9863, 0.4335], ["Ga", 0.2864, 0.2644, 0.4341], ["Ga", 0.9916, 0.4845, 0.4245], ["Ga", 0.2472, 0.7586, 0.4381], ["Ga", 0.483, 0.9632, 0.4304], ["Ga", 0.7828, 0.2904, 0.4357], ["Ga", 0.4774, 0.4703, 0.423], ["Ga", 0.7557, 0.7659, 0.4287], ["P", 0.1389, 0.3704, 0.3902], ["P", 0.3838, 0.1225, 0.3898], ["P", 0.1206, 0.8724, 0.39], ["P", 0.3686, 0.6251, 0.3903], ["P", 0.6374, 0.379, 0.3874], ["P", 0.8767, 0.1336, 0.3923], ["P", 0.6256, 0.8747, 0.3845], ["P", 0.8787, 0.6316, 0.3886], ["Ga", 0.0026, 0.2483, 0.3462], ["Ga", 0.2478, 0.9989, 0.3469], ["Ga", 0.0037, 0.7546, 0.3443], ["Ga", 0.2527, 0.5009, 0.3446], ["Ga", 0.5042, 0.2499, 0.3452], ["Ga", 0.754, 0.0071, 0.3458], ["Ga", 0.4968, 0.7455, 0.3451], ["Ga", 0.7529, 0.5055, 0.3438], ["P", 0.125, 0.125, 0.3016], ["P", 0.375, 0.375, 0.3016], ["P", 0.125, 0.625, 0.3016], ["P", 0.375, 0.875, 0.3016], ["P", 0.625, 0.125, 0.3016], ["P", 0.875, 0.375, 0.3016], ["P", 0.625, 0.625, 0.3016], ["P", 0.875, 0.875, 0.3016], ["Ga", 0.0, 0.0, 0.2586], ["Ga", 0.25, 0.25, 0.2586], ["Ga", 0.0, 0.5, 0.2586], ["Ga", 0.25, 0.75, 0.2586], ["Ga", 0.5, 0.0, 0.2586], ["Ga", 0.75, 0.25, 0.2586], ["Ga", 0.5, 0.5, 0.2586], ["Ga", 0.75, 0.75, 0.2586], ["P", 0.125, 0.375, 0.2155], ["P", 0.375, 0.125, 0.2155], ["P", 0.125, 0.875, 0.2155], ["P", 0.375, 0.625, 0.2155], ["P", 0.625, 0.375, 0.2155], ["P", 0.875, 0.125, 0.2155], ["P", 0.625, 0.875, 0.2155], ["P", 0.875, 0.625, 0.2155], ["Ga", 0.0, 0.25, 0.1724], ["Ga", 0.25, 0.0, 0.1724], ["Ga", 0.0, 0.75, 0.1724], ["Ga", 0.25, 0.5, 0.1724], ["Ga", 0.5, 0.25, 0.1724], ["Ga", 0.75, 0.0, 0.1724], ["Ga", 0.5, 0.75, 0.1724], ["Ga", 0.75, 0.5, 0.1724], ["P", 0.125, 0.125, 0.1293], ["P", 0.375, 0.375, 0.1293], ["P", 0.125, 0.625, 0.1293], ["P", 0.375, 0.875, 0.1293], ["P", 0.625, 0.125, 0.1293], ["P", 0.875, 0.375, 0.1293], ["P", 0.625, 0.625, 0.1293], ["P", 0.875, 0.875, 0.1293], ["Ga", 0.0012, 0.9979, 0.0881], ["Ga", 0.2497, 0.2523, 0.087], ["Ga", 0.9939, 0.5075, 0.0839], ["Ga", 0.2536, 0.7412, 0.0831], ["Ga", 0.4949, 0.0017, 0.0865], ["Ga", 0.7477, 0.2534, 0.0879], ["Ga", 0.4986, 0.5029, 0.0824], ["Ga", 0.7489, 0.7478, 0.0848], ["P", 0.1229, 0.3756, 0.0451], ["P", 0.3693, 0.1263, 0.0426], ["P", 0.1171, 0.8689, 0.0438], ["P", 0.3788, 0.6235, 0.0315], ["P", 0.6306, 0.3742, 0.0414], ["P", 0.8658, 0.1175, 0.0489], ["P", 0.6178, 0.8735, 0.0454], ["P", 0.8668, 0.6328, 0.0357], ["Ga", 0.9858, 0.2422, 0.0097], ["Ga", 0.2515, 0.9842, 0.0036], ["Ga", 0.9773, 0.7936, 0.9928], ["Ga", 0.2452, 0.4807, 0.9942], ["Ga", 0.5222, 0.2261, 0.0028], ["Ga", 0.7442, 0.9966, 0.0039], ["Ga", 0.5063, 0.7809, 0.9897], ["Ga", 0.7621, 0.4726, 0.9916], ["N", 0.8208, 0.1959, 0.7989], ["N", 0.575, 0.2018, 0.7617], ["Hf", 0.1045, 0.0901, 0.9084], ["N", 0.7998, 0.7902, 0.886], ["Hf", 0.7278, 0.0491, 0.6749], ["Al", 0.0529, 0.8565, 0.7447], ["O", 0.6852, 0.233, 0.4785], ["O", 0.614, 0.8843, 0.805], ["N", 0.5452, 0.0103, 0.4905], ["O", 0.4746, 0.2845, 0.5465], ["Hf", 0.3098, 0.3732, 0.5257], ["Hf", 0.9359, 0.8339, 0.8396], ["Hf", 0.2668, 0.4735, 0.6869], ["O", 0.9938, 0.9329, 0.7013], ["O", 0.5878, 0.6543, 0.8551], ["Hf", 0.0225, 0.3581, 0.9319], ["O", 0.9064, 0.4874, 0.6358], ["Hf", 0.3162, 0.8803, 0.9193], ["Hf", 0.8945, 0.5647, 0.7695], ["Hf", 0.032, 0.6163, 0.613], ["N", 0.6966, 0.0287, 0.8904], ["Hf", 0.429, 0.2426, 0.8113], ["O", 0.2328, 0.5401, 0.8485], ["Hf", 0.5441, 0.0199, 0.7623], ["Hf", 0.023, 0.0513, 0.6538], ["Hf", 0.6191, 0.8523, 0.8711], ["O", 0.6432, 0.1151, 0.9779], ["Hf", 0.8638, 0.1631, 0.5751], ["N", 0.1939, 0.583, 0.6421], ["O", 0.2918, 0.9654, 0.533], ["O", 0.9372, 0.7628, 0.623], ["N", 0.3741, 0.8558, 0.4542], ["Hf", 0.3434, 0.6438, 0.6108], ["Hf", 0.9091, 0.0875, 0.757], ["O", 0.3873, 0.9009, 0.9788], ["O", 0.0746, 0.0293, 0.4789], ["O", 0.6176, 0.3904, 0.624], ["O", 0.1698, 0.9562, 0.952], ["Hf", 0.4958, 0.2805, 0.7083], ["O", 0.2667, 0.1693, 0.9142], ["N", 0.8421, 0.8894, 0.9694], ["O", 0.7251, 0.5294, 0.9353], ["O", 0.0022, 0.22, 0.5324], ["Hf", 0.6072, 0.6027, 0.691], ["N", 0.4165, 0.3605, 0.4627], ["O", 0.224, 0.2672, 0.5674], ["Hf", 0.9417, 0.3463, 0.6782], ["Hf", 0.1104, 0.3873, 0.8386], ["Al", 0.1655, 0.6058, 0.5269], ["O", 0.656, 0.5677, 0.5491], ["O", 0.9643, 0.226, 0.6276], ["O", 0.8489, 0.4038, 0.7322], ["O", 0.3638, 0.3197, 0.6578], ["Hf", 0.5422, 0.2253, 0.6072], ["Hf", 0.7639, 0.8221, 0.615], ["N", 0.5924, 0.7793, 0.9377], ["Hf", 0.3948, 0.6394, 0.8647], ["O", 0.0138, 0.4882, 0.8836], ["Hf", 0.5198, 0.2041, 0.4924], ["N", 0.1866, 0.1066, 0.6787], ["N", 0.3986, 0.0879, 0.6111], ["O", 0.1483, 0.4378, 0.5026], ["Al", 0.418, 0.8911, 0.5074], ["N", 0.0534, 0.4801, 0.7888], ["O", 0.0815, 0.1444, 0.7639], ["O", 0.2796, 0.3099, 0.8384], ["O", 0.6815, 0.1554, 0.5804], ["O", 0.6981, 0.6471, 0.6344], ["Hf", 0.2345, 0.896, 0.5865], ["N", 0.351, 0.8227, 0.6293], ["O", 0.3393, 0.2625, 0.7451], ["O", 0.4646, 0.7659, 0.5392], ["N", 0.0179, 0.2505, 0.8747], ["O", 0.5704, 0.379, 0.8173], ["O", 0.9524, 0.9241, 0.7834], ["O", 0.309, 0.5407, 0.553], ["N", 0.2897, 0.7026, 0.914], ["O", 0.8486, 0.0062, 0.6239], ["Hf", 0.2427, 0.0977, 0.7403], ["N", 0.0348, 0.1843, 0.958], ["O", 0.7762, 0.4802, 0.8132], ["Hf", 0.6457, 0.4794, 0.8659], ["O", 0.4378, 0.5698, 0.6595], ["O", 0.6735, 0.7523, 0.4801], ["O", 0.5605, 0.7398, 0.7269], ["N", 0.0871, 0.7385, 0.8434], ["N", 0.6339, 0.9025, 0.6502], ["O", 0.3365, 0.723, 0.8096], ["N", 0.5856, 0.1624, 0.6688], ["Al", 0.832, 0.9467, 0.9136], ["O", 0.0156, 0.5578, 0.5526], ["Hf", 0.7367, 0.4889, 0.5965], ["N", 0.1168, 0.0397, 0.5943], ["Hf", 0.764, 0.7132, 0.9411], ["O", 0.8475, 0.0301, 0.5327], ["O", 0.8293, 0.7215, 0.7997], ["O", 0.0031, 0.6971, 0.9449], ["Hf", 0.7269, 0.9386, 0.5028], ["N", 0.2017, 0.434, 0.9401], ["O", 0.4826, 0.2042, 0.8707], ["Hf", 0.2935, 0.904, 0.8192], ["O", 0.0413, 0.6979, 0.7502], ["O", 0.2137, 0.9611, 0.8708], ["N", 0.948, 0.0024, 0.8764], ["O", 0.8862, 0.1614, 0.6973], ["O", 0.1725, 0.7259, 0.5715], ["O", 0.8435, 0.9001, 0.4533], ["N", 0.4846, 0.2931, 0.9512], ["Hf", 0.97, 0.3944, 0.5201], ["Hf", 0.3517, 0.3242, 0.9094], ["Hf", 0.178, 0.6237, 0.7881], ["Hf", 0.8524, 0.1685, 0.8608], ["Hf", 0.6081, 0.1833, 0.9155], ["O", 0.109, 0.3773, 0.6891], ["O", 0.4313, 0.8617, 0.868], ["O", 0.1611, 0.6762, 0.478], ["Hf", 0.7128, 0.7977, 0.7567], ["O", 0.2785, 0.5548, 0.7406], ["O", 0.774, 0.6428, 0.723], ["O", 0.8317, 0.3574, 0.5628], ["O", 0.2769, 0.1982, 0.4897], ["O", 0.1975, 0.912, 0.7621], ["Hf", 0.1514, 0.1063, 0.5261], ["N", 0.8944, 0.4001, 0.4621], ["O", 0.5936, 0.4323, 0.7209], ["O", 0.4201, 0.0048, 0.7149], ["O", 0.7069, 0.8253, 0.5552], ["N", 0.7295, 0.9768, 0.7349], ["O", 0.8987, 0.3809, 0.9799], ["O", 0.7307, 0.2978, 0.8887], ["Al", 0.6112, 0.7075, 0.5297], ["Hf", 0.2541, 0.1886, 0.6257], ["Hf", 0.7114, 0.3376, 0.7752], ["O", 0.4648, 0.4734, 0.8842], ["Hf", 0.4563, 0.9585, 0.6543], ["Hf", 0.1157, 0.639, 0.8978], ["N", 0.3841, 0.0564, 0.7978]]}, "definitions": "The barrier for holes is the channel's valence edge less the insulator's, and that for electrons is the insulator's conduction edge less the channel's. By our own rule, the glass's valence edge passes over one filled level for every 20 anions, which in oxides usually puts it 0.2 to 0.7 eV under the highest, and with nitrogen can put it further. Its conduction edge passes over up to as many empty levels that are spread over fewer than ten atoms.", "run_times": ["r²SCAN and HSE06 on the channel's crystal in our DFT code (8 atoms): 15 s on 16 vCPUs (AMD EPYC).", "melt, quench and vibrations of the glass with PET-MAD, 6 runs (105 atoms): 884 to 3,028 s each on 4 vCPUs (AMD EPYC, Intel Xeon).", "r²SCAN relaxation of the glass in our DFT code, 6 runs (105 atoms): 165 to 512 s each on 16 vCPUs (AMD EPYC, Intel Xeon).", "levels of the glass in our DFT code, once with HSE06 and twice with dielectric-dependent PBE0, 6 runs (105 atoms): 536 to 952 s each on 16 vCPUs (AMD EPYC, Intel Xeon).", "melt and quench of the insulator on the channel with PET-MAD, 10 runs (225 atoms): 927 to 1,206 s each on 16 vCPUs (AMD EPYC).", "r²SCAN relaxation of the stack in our DFT code, 10 runs (225 atoms): 258 to 734 s each on 16 vCPUs (AMD EPYC, Intel Xeon)."]}